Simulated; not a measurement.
{"formula": "W5NiIr4", "space_group": "P4/mmm", "property": "orbital make-up of the electronic states", "method": {"name": "r²SCAN, with Löwdin's projections of the states", "program": "our DFT code", "known_error": "In our tests on 61 crystals, our DFT code and VASP agreed within 0.05 eV on a centre and 1 point on a share nine times in ten, but another choice of orbitals often changes a share by 10 to 60% of itself, and typically moves a centre by 0.1 eV, or by 0.3 for an early metal's d and 0.7 for a metal's p."}, "notes": ["Our DFT code projects the states on free atoms' orbitals, made orthogonal by Löwdin's method, and our own script averages over energy, so counts and shares are approximate.", "A shell's centre is the mean energy of the middle 80% of its filled states, over all its element's atoms, and its marks are the means around their 10% and 90% points. Its count includes its share of the bonds, so a formally empty shell has one too.", "Energies are from the Fermi level, and states are counted down to −12 eV, or −17 for W 5d. A shell may have gaps between its marks, so its centre is a mean and needn't be a level. Weight in a distant band can pull a mark far out, and the centre too.", "Densities of states are of both spins, and are converged to about 5%, except beside narrow peaks and in dips. Those at the Fermi level are averaged over about 0.1 eV, so beside a steep edge they take in its tail.", "The rest of the states lies in shells that aren't named, such as most elements' outer s, or in no orbital, as between the atoms. Most metals' empty p shells aren't projected on, so their neighbours' counts and shares take in part of that weight.", "These states are calculated without spin–orbit coupling, which would split Ir 5d and W 5d."], "structure": {"cell": {"a": 2.746, "c": 19.291}, "sites": [["W", "1a", 0, 0, 0], ["W", "2g", 0, 0, 0.2033], ["W", "2g", 0, 0, 0.4065], ["Ni", "1d", 0.5, 0.5, 0.5], ["Ir", "2h", 0.5, 0.5, 0.1017], ["Ir", "2h", 0.5, 0.5, 0.3049]], "relaxed_in": "r²SCAN", "starting_structure": "a calculated one from the Alexandria database"}, "values": {"filled_shells": {"W 5d": {"electrons_per_atom": 4.9, "centre_eV": -3.27, "lower_mark_eV": -6.3, "upper_mark_eV": -0.8}, "Ni 3d": {"electrons_per_atom": 8.7, "centre_eV": -2.43, "lower_mark_eV": -4.0, "upper_mark_eV": -0.9}, "Ir 5d": {"electrons_per_atom": 7.8, "centre_eV": -3.77, "lower_mark_eV": -6.3, "upper_mark_eV": -1.2}}, "states_at_the_fermi_level_per_eV_per_atom": 0.53, "mean_states_per_eV_per_atom_in_ranges_from_the_fermi_level": {"−1.5 to 0 eV": 0.82, "−0.3 to 0 eV": 0.57, "0 to 0.3 eV": 0.54, "0 to 1.5 eV": 0.64}, "shares_at_the_fermi_level_percent": {"W 5d": 50, "Ir 5d": 22, "Ni 3d": 17, "the rest": 11}, "states_at_the_fermi_level_per_eV_per_atom_of_its_element": {"W 5d": 0.53, "Ni 3d": 0.89, "Ir 5d": 0.3}}, "ground_state": {"method": "r²SCAN", "program": "our DFT code", "energy_above_hull_meV_per_atom": 59, "magnetic_order": "none"}, "notes_on_the_results": {"notes": ["Within 1.5 eV of the Fermi level the density of states, per eV and atom and averaged over about 0.1 eV, is highest (1.16) at the lower end of that range. Within 1.5 eV of the Fermi level it is lowest (0.43) at +0.55 eV."]}, "run_times": {"this_property": ["Our DFT code, r²SCAN single point with density of states (10 atoms, 507 k-points, 2,304-point k-mesh for the density of states): 24 s on 16 vCPUs (Intel Xeon)."]}}